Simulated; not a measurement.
{"series": "The ions of Ta(OMe)ₙ, in the gas", "what_changes": "the number of OMe ligands, n", "about": "These values are gathered from the members' own records, and the series may have further members that aren't given here. A pair of members is compared in the methods that have both. The methods disagree on it if two put it in opposite orders, each by more than any stated margin, and it's otherwise too close to tell if one is within that margin. Signs are counted likewise. A percentage is null where the mean size is within the margin. Agreement between methods doesn't show that they're right.", "quantities": [{"quantity": "the vertical ionisation energy, in eV", "methods_and_checks": ["Single points in PySCF, in a triple-zeta basis with diffuse functions (quadruple zeta for CCSD(T)), on ωB97X-D3(BJ) structures, with a shared spin–orbit shift and, unless the value is vertical, zero-point energy. A member may never have been made. The check that follows covers only the members that are marked as within it. On 24 measured vertical ionisation energies of transition metals' compounds (d⁰ and d¹⁰ halides and oxides, metallocenes and two carbonyls), ωB97M-V is off by a mean of 0.22 eV (2.3%), which passes the limit of 5% that was set beforehand, as do its trends."], "members": [{"member": "Ta(OMe)", "note": "In the reference determinant of CCSD(T), Ta(OMe) is a mixture of spins (⟨S²⟩ is 2.18, against 2.00 for a pure triplet), which makes CCSD(T) and B2GP-PLYP-D3(BJ) less sure.", "ωB97M-V": 6.72, "PBE0-D3(BJ)": 6.41, "r²SCAN-D4": 6.29, "B2GP-PLYP-D3(BJ)": 6.52, "CCSD(T)": 6.7}, {"member": "Ta(OMe)2", "note": "The methods disagree on the spin of Ta(OMe)2: the quartet is lower in PBE0-D3(BJ), by up to 0.07 eV. The relaxed Ta(OMe)2 is taken as the doublet in every method.", "ωB97M-V": 6.95, "PBE0-D3(BJ)": 6.6, "r²SCAN-D4": 6.66, "B2GP-PLYP-D3(BJ)": 6.73, "CCSD(T)": 6.82}, {"member": "Ta(OMe)3", "ωB97M-V": 5.9, "PBE0-D3(BJ)": 5.7, "r²SCAN-D4": 5.58, "B2GP-PLYP-D3(BJ)": 5.75, "CCSD(T)": 5.87}, {"member": "Ta(OMe)4", "ωB97M-V": 6.56, "PBE0-D3(BJ)": 6.46, "r²SCAN-D4": 6.41, "B2GP-PLYP-D3(BJ)": 6.31}, {"member": "Ta(OMe)5", "ωB97M-V": 9.7, "PBE0-D3(BJ)": 9.22, "r²SCAN-D4": 8.74, "B2GP-PLYP-D3(BJ)": 9.76}], "agreement": {"margin": 0.05, "all methods": {"on_each_member's_sign": {"agree": 5, "disagree": 0}, "on_each_pair's_order": {"agree": 9, "disagree": 1}}, "PBE0-D3(BJ) against ωB97M-V": {"on_each_member's_sign": {"agree": 5, "disagree": 0}, "on_each_pair's_order": {"agree": 9, "disagree": 0, "too_close_to_tell": 1}, "mean_difference": -0.288, "mean_absolute_difference_as_percent_of_the_mean_size": 4.0, "mean_absolute_difference_in_changes_between_members_as_percent_of_their_mean_size": 11.4}, "r²SCAN-D4 against ωB97M-V": {"on_each_member's_sign": {"agree": 5, "disagree": 0}, "on_each_pair's_order": {"agree": 9, "disagree": 1}, "mean_absolute_difference_as_percent_of_the_mean_size": 6.0, "mean_absolute_difference_in_changes_between_members_as_percent_of_their_mean_size": 22.0}, "B2GP-PLYP-D3(BJ) against ωB97M-V": {"on_each_member's_sign": {"agree": 5, "disagree": 0}, "on_each_pair's_order": {"agree": 10, "disagree": 0}, "mean_difference": -0.152, "mean_absolute_difference_as_percent_of_the_mean_size": 2.5, "mean_absolute_difference_in_changes_between_members_as_percent_of_their_mean_size": 8.6}, "CCSD(T) against ωB97M-V": {"on_each_member's_sign": {"agree": 3, "disagree": 0}, "on_each_pair's_order": {"agree": 3, "disagree": 0}, "mean_difference": -0.06, "mean_absolute_difference_as_percent_of_the_mean_size": 0.9, "mean_absolute_difference_in_changes_between_members_as_percent_of_their_mean_size": 10.5}}}, {"quantity": "the adiabatic ionisation energy, in eV", "methods_and_checks": ["Single points in PySCF, in a triple-zeta basis with diffuse functions (quadruple zeta for CCSD(T)), on ωB97X-D3(BJ) structures, with a shared spin–orbit shift and, unless the value is vertical, zero-point energy. A member may never have been made. Each ion has the lowest form that any start reached. Other isomers weren't searched for, and may lie lower. The check that follows covers only the members that are marked as within it. On 23 measured adiabatic ionisation energies of transition metals' compounds (small oxides, carbonyls, Cp compounds and three monofluorides), ωB97M-V is off by a mean of 0.22 eV (2.9%), which passes the limit of 5% that was set beforehand, as do its trends."], "members": [{"member": "Ta(OMe)", "note": "In the reference determinant of CCSD(T), Ta(OMe) is a mixture of spins (⟨S²⟩ is 2.18, against 2.00 for a pure triplet), which makes CCSD(T) and B2GP-PLYP-D3(BJ) less sure. The doublet of Ta(OMe)⁺ lies too close to its quartet to be sure of its spin.", "ωB97M-V": 6.65, "PBE0-D3(BJ)": 6.34, "r²SCAN-D4": 6.22, "B2GP-PLYP-D3(BJ)": 6.45, "CCSD(T)": 6.64}, {"member": "Ta(OMe)2", "note": "The methods disagree on the spin of Ta(OMe)2: the quartet is lower in PBE0-D3(BJ), by up to 0.07 eV. The relaxed Ta(OMe)2 is taken as the doublet in every method. The methods disagree on the spin of Ta(OMe)2⁺: the singlet is lower in ωB97M-V, by up to 0.07 eV. The relaxed Ta(OMe)2⁺ is taken as the triplet in every method.", "ωB97M-V": 6.71, "PBE0-D3(BJ)": 6.39, "r²SCAN-D4": 6.44, "B2GP-PLYP-D3(BJ)": 6.56, "CCSD(T)": 6.67}, {"member": "Ta(OMe)3", "ωB97M-V": 5.8, "PBE0-D3(BJ)": 5.62, "r²SCAN-D4": 5.5, "B2GP-PLYP-D3(BJ)": 5.66, "CCSD(T)": 5.78}, {"member": "Ta(OMe)4", "ωB97M-V": 4.5, "PBE0-D3(BJ)": 4.46, "r²SCAN-D4": 4.51, "B2GP-PLYP-D3(BJ)": 4.31}, {"member": "Ta(OMe)5", "ωB97M-V": 8.23, "PBE0-D3(BJ)": 8.08, "r²SCAN-D4": 8.05, "B2GP-PLYP-D3(BJ)": 8.24}], "agreement": {"margin": 0.05, "all methods": {"on_each_member's_sign": {"agree": 5, "disagree": 0}, "on_each_pair's_order": {"agree": 9, "disagree": 0, "too_close_to_tell": 1}}, "PBE0-D3(BJ) against ωB97M-V": {"on_each_member's_sign": {"agree": 5, "disagree": 0}, "on_each_pair's_order": {"agree": 9, "disagree": 0, "too_close_to_tell": 1}, "mean_difference": -0.2, "mean_absolute_difference_as_percent_of_the_mean_size": 3.1, "mean_absolute_difference_in_changes_between_members_as_percent_of_their_mean_size": 8.6}, "r²SCAN-D4 against ωB97M-V": {"on_each_member's_sign": {"agree": 5, "disagree": 0}, "on_each_pair's_order": {"agree": 10, "disagree": 0}, "mean_difference": -0.234, "mean_absolute_difference_as_percent_of_the_mean_size": 3.7, "mean_absolute_difference_in_changes_between_members_as_percent_of_their_mean_size": 11.9}, "B2GP-PLYP-D3(BJ) against ωB97M-V": {"on_each_member's_sign": {"agree": 5, "disagree": 0}, "on_each_pair's_order": {"agree": 10, "disagree": 0}, "mean_difference": -0.134, "mean_absolute_difference_as_percent_of_the_mean_size": 2.2, "mean_absolute_difference_in_changes_between_members_as_percent_of_their_mean_size": 5.6}, "CCSD(T) against ωB97M-V": {"on_each_member's_sign": {"agree": 3, "disagree": 0}, "on_each_pair's_order": {"agree": 2, "disagree": 0, "too_close_to_tell": 1}, "mean_difference": -0.0233, "mean_absolute_difference_as_percent_of_the_mean_size": 0.4, "mean_absolute_difference_in_changes_between_members_as_percent_of_their_mean_size": 3.3}}}, {"quantity": "the adiabatic electron affinity, in eV", "methods_and_checks": ["Single points in PySCF, in a triple-zeta basis with diffuse functions (quadruple zeta for CCSD(T)), on ωB97X-D3(BJ) structures, with a shared spin–orbit shift and, unless the value is vertical, zero-point energy. A member may never have been made. Each ion has the lowest form that any start reached. Other isomers weren't searched for, and may lie lower. The check that follows covers only the members that are marked as within it. On 36 measured adiabatic electron affinities of transition metals' compounds (mostly oxides and carbonyls, with only two halides), ωB97M-V is off by a mean of 0.20 eV (9.8%), which passes the limit of 12% that was set beforehand, as do its trends."], "members": [{"member": "Ta(OMe)", "note": "In the reference determinant of CCSD(T), Ta(OMe) is a mixture of spins (⟨S²⟩ is 2.18, against 2.00 for a pure triplet), which makes CCSD(T) and B2GP-PLYP-D3(BJ) less sure.", "ωB97M-V": 0.29, "PBE0-D3(BJ)": 0.42, "r²SCAN-D4": 0.54, "CCSD(T)": 0.32}, {"member": "Ta(OMe)2", "note": "The methods disagree on the spin of Ta(OMe)2: the quartet is lower in PBE0-D3(BJ), by up to 0.07 eV. The relaxed Ta(OMe)2 is taken as the doublet in every method. The methods disagree on the spin of Ta(OMe)2⁻: the singlet is lower in r²SCAN-D4, by up to 0.06 eV. The relaxed Ta(OMe)2⁻ is taken as the triplet in every method. Its own record has more doubts.", "ωB97M-V": 0.29, "PBE0-D3(BJ)": 0.42, "r²SCAN-D4": 0.21, "B2GP-PLYP-D3(BJ)": 0.22}, {"member": "Ta(OMe)3", "note": "In ωB97M-V the anion lies above the neutral and a free electron, so it's at best metastable. In the reference determinant of B2GP-PLYP-D3(BJ), Ta(OMe)3⁻ is a mixture of spins (⟨S²⟩ is 1.07, against 0.75 for a pure doublet), which makes B2GP-PLYP-D3(BJ) less sure."}, {"member": "Ta(OMe)4", "ωB97M-V": 0.74, "r²SCAN-D4": 0.53, "B2GP-PLYP-D3(BJ)": 0.67}, {"member": "Ta(OMe)5", "note": "In ωB97M-V the anion lies above the neutral and a free electron, so it's at best metastable.", "ωB97M-V": -0.16, "PBE0-D3(BJ)": -0.3, "r²SCAN-D4": -0.38, "B2GP-PLYP-D3(BJ)": -0.42}]}, {"quantity": "the peak of the total cross section for ionisation by electrons, in Å²", "methods_and_checks": ["The binary-encounter-Bethe (BEB) model, on PySCF's Hartree–Fock orbitals with its threshold moved to DFT's ionisation energy, or on G₀W₀'s levels from ωB97X-D3(BJ). Both have core potentials beyond Ne. On 1 measured peak cross section of a transition metal's compound, BEB on Hartree–Fock's levels is off by 0.30 Å² (2.0%), but that is too few to judge."], "members": [{"member": "Ta(OMe)", "note": "In the reference determinant of CCSD(T), Ta(OMe) is a mixture of spins (⟨S²⟩ is 2.18, against 2.00 for a pure triplet), which makes CCSD(T) and B2GP-PLYP-D3(BJ) less sure.", "BEB on Hartree–Fock's levels": 10.2, "BEB on G₀W₀'s levels": 12.3}, {"member": "Ta(OMe)2", "note": "The methods disagree on the spin of Ta(OMe)2: the quartet is lower in PBE0-D3(BJ), by up to 0.07 eV. The relaxed Ta(OMe)2 is taken as the doublet in every method.", "BEB on Hartree–Fock's levels": 13.8, "BEB on G₀W₀'s levels": 16.2}, {"member": "Ta(OMe)3", "BEB on Hartree–Fock's levels": 18.4, "BEB on G₀W₀'s levels": 21.2}, {"member": "Ta(OMe)4", "BEB on Hartree–Fock's levels": 21.3, "BEB on G₀W₀'s levels": 25.2}, {"member": "Ta(OMe)5", "BEB on Hartree–Fock's levels": 25.3, "BEB on G₀W₀'s levels": 29.6}], "agreement": {"BEB on G₀W₀'s levels against BEB on Hartree–Fock's levels": {"on_each_member's_sign": {"agree": 5, "disagree": 0}, "on_each_pair's_order": {"agree": 10, "disagree": 0}, "mean_difference": 3.1, "mean_absolute_difference_as_percent_of_the_mean_size": 17.4, "mean_absolute_difference_in_changes_between_members_as_percent_of_their_mean_size": 15.6}}}, {"quantity": "the mean static electronic polarisability, in Å³", "methods_and_checks": ["ωB97M-V without its VV10 term, in PySCF, with all electrons in x2c-TZVPPall and diffuse functions. The polarisability is the electronic part alone, from the dipole in small static fields. The check that follows covers only the members that are marked as within it. On 16 measured polarisabilities (of hydrides, halides, three metallocenes and OsO4), ωB97M-V is off by a mean of 0.31 Å³ (3.6%), which passes the limit of 6% that was set beforehand, as do its trends."], "members": [{"member": "Ta(OMe)", "note": "In the reference determinant of CCSD(T), Ta(OMe) is a mixture of spins (⟨S²⟩ is 2.18, against 2.00 for a pure triplet), which makes CCSD(T) and B2GP-PLYP-D3(BJ) less sure.", "ωB97M-V": 14.7}, {"member": "Ta(OMe)2", "note": "The methods disagree on the spin of Ta(OMe)2: the quartet is lower in PBE0-D3(BJ), by up to 0.07 eV. The relaxed Ta(OMe)2 is taken as the doublet in every method.", "ωB97M-V": 14.9}, {"member": "Ta(OMe)3", "ωB97M-V": 17.2}, {"member": "Ta(OMe)4", "ωB97M-V": 17.8}, {"member": "Ta(OMe)5", "ωB97M-V": 19.7}]}]}